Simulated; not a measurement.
{"formula": "ScTi2N3", "space_group": "Immm", "property": "surface energy and work function", "of": {"face": "(0 1 1)", "terminations": ["Sc, with N at 0.67 Å beneath it as cut", "N, with Ti at 0.63 Å, N at 1.28 Å and Ti at 1.93 Å beneath it as cut"]}, "method": {"name": "r²SCAN on a slab", "program": "dft", "known_error": "In our r²SCAN tests, work functions were 0.2 eV too low on average and up to 0.7 (37 faces of 16 crystals), and five elements' mean surface energies within 21% of measurement; compounds' are untested."}, "notes": ["Those differ slightly, which adds to the error of any difference between the runs, and can by itself fail a check.", "The surface stress is rough: in our test on one face of a metal, it went from 0.8 to 1.9 N/m with the mesh and the thickness.", "The cut breaks 32.5 Sc–Ti (3.05 to 3.06 Å), 19.5 Sc–N (2.16 to 2.19 Å), 13.0 Ti–N (2.16 Å) and 13.0 Ti–Ti (3.06 Å) bonds per nm², for the two new faces together.", "The slab's two sides differ, so its energy and stress are their means, and any pair of numbers is in the order of the terminations.", "The slab is bare and stoichiometric. A learned potential (PET-OMat) chose its cut and starting positions, from which r²SCAN relaxed it, with its middle held. A reconstruction may have been missed, and no other thickness was tried."], "structure": {"cell": {"a": 3.044, "b": 4.321, "c": 9.139}, "sites": [["Sc", "2a", 0, 0, 0], ["Ti", "4i", 0, 0, 0.3344], ["N", "2d", 0.5, 0, 0.5], ["N", "4j", 0.5, 0, 0.1728]], "relaxed_in": "r²SCAN", "starting_structure": "a calculated one from the Alexandria database", "slab": {"atoms": 24, "thickness_A": 15.6, "surface_cell": {"a": 3.04, "b": 5.28, "gamma": 73.2}}}, "values": {"mean_surface_energy_J_per_m2": 2.6, "work_function_eV": [3.16, 4.33], "mean_tensile_surface_stress_averaged_over_directions_N_per_m": 1.5, "outer_atoms_move_out_from_slab_middle_A": [{"Sc": -0.03}, {"N": -0.22}]}, "ground_state": {"method": "r²SCAN", "program": "dft", "energy_above_hull_meV_per_atom": 18, "magnetic_order": "none"}, "notes_on_the_results": {"notes": ["Another cut of this face gives 2.54 J/m²."]}, "run_times": {"this_property": ["The learned potential PET-OMat, first guess at the structure, which DFT may not use (6 atoms): 7 s on 4 vCPUs (AMD EPYC).", "The learned potential PET-OMat, screening and relaxations of candidate slabs, 3 runs (at most 112 atoms): from 33 s (1 face) to 89 s (14 faces) on 16 vCPUs, summing to 3.1 min.", "r²SCAN relaxation in a fixed cell (30 atoms, 48 k-points, cell with vacuum, 6 steps): 55 s on 4 vCPUs (Intel Xeon 6975P-C).", "r²SCAN single point, 2 runs: 28 s (6 atoms, 3,240 k-points) and 86 s (30 atoms, 108 k-points, cell with vacuum) on 4 vCPUs (Intel Xeon).", "r²SCAN relaxation in a fixed cell, 3 runs (cell with vacuum): from 35 s (36 atoms, 54 k-points, 5 steps) to 65 s (48 atoms, 42 k-points, 6 steps) on 16 vCPUs (AMD EPYC), summing to 2.8 min.", "r²SCAN single point, 4 runs: from 25 s (12 atoms, 1,755 k-points) to 59 s (24 atoms, 198 k-points, cell with vacuum) on 16 vCPUs (AMD EPYC), summing to 2.4 min.", "r²SCAN single point (6 atoms, 3,366 k-points): 60 s on 4 vCPUs (AMD EPYC).", "r²SCAN single point (48 atoms, 99 k-points, cell with vacuum): 2.2 min on 16 vCPUs (AMD EPYC).", "Together these used 3.1 vCPU-hours.", "These runs were for 4 cuts of its faces together."]}}